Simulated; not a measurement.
{"formula": "BiF5", "space_group": "C2/c", "property": "infrared spectrum", "method": {"name": "r²SCAN+rVV10, from the harmonic vibrations at Γ and the Born charges, with the response to a field in r²SCAN", "program": "dft", "known_error": "In our tests of r²SCAN on 200 measured infrared and Raman lines of 41 crystals, half of the frequencies were within 1.6% and nine in ten within 7%, soft ones worst, but no intensity was compared with a measurement."}, "notes": ["By symmetry, the optical modes are 7Ag + 8Bg, seen in Raman spectra alone; and 9Au + 9Bu, seen in infrared spectra alone.", "Only a few kinds of bond are examined in naming a mode's motion, so it may also stretch others.", "The lines are at their harmonic, transverse frequencies. Stability away from Γ wasn't calculated. Intensities are areas, averaged over directions and for a mole of the formula as it's written. A relative one has the largest as 100, and is null where symmetry forbids the line. Brackets give the direction of the field that is absorbed. Only the main shares of the kinetic energy are given.", "The values leave out spin–orbit coupling.", "The remaining notes are on the crystal's structure and ground state.", "The gap of a halide in r²SCAN+rVV10 is typically 25 to 35% too narrow, by our tests."], "caution": "The crystal's structure or ground state is in some doubt; see the notes after the results.", "values": {"infrared_active_lines": 18, "strongest_line_cm-1": 407, "its_intensity_km_per_mol": 324, "total_intensity_km_per_mol": 964, "highest_polar_longitudinal_frequency_cm-1": 630, "lines": [{"frequency_cm-1": 43, "symmetry": "Au (∥ b)", "relative_intensity": 0, "raman_active": false, "kinetic_energy": "Bi 68%, F 32%"}, {"frequency_cm-1": 54, "symmetry": "Bu (⊥ b)", "relative_intensity": 0, "raman_active": false, "kinetic_energy": "Bi 79%, F 21%"}, {"frequency_cm-1": 74, "symmetry": "Bg", "relative_intensity": null, "raman_active": true, "kinetic_energy": "F 100%"}, {"frequency_cm-1": 97, "symmetry": "Au (∥ b)", "relative_intensity": 0, "raman_active": false, "kinetic_energy": "F 89%"}, {"frequency_cm-1": 101, "symmetry": "Ag", "relative_intensity": null, "raman_active": true, "kinetic_energy": "F 100%"}, {"frequency_cm-1": 107, "symmetry": "Bu (⊥ b)", "relative_intensity": 12, "raman_active": false, "kinetic_energy": "F 94%"}, {"frequency_cm-1": 113, "symmetry": "Au (∥ b)", "relative_intensity": 0, "raman_active": false, "kinetic_energy": "F 57%, Bi 43%"}, {"frequency_cm-1": 119, "symmetry": "Bu (⊥ b)", "relative_intensity": 43, "raman_active": false, "kinetic_energy": "F 80%, Bi 20%"}, {"frequency_cm-1": 124, "symmetry": "Bg", "relative_intensity": null, "raman_active": true, "kinetic_energy": "F 100%"}, {"frequency_cm-1": 153, "symmetry": "Bg", "relative_intensity": null, "raman_active": true, "kinetic_energy": "F 100%"}, {"frequency_cm-1": 154, "symmetry": "Ag", "relative_intensity": null, "raman_active": true, "kinetic_energy": "F 100%"}, {"frequency_cm-1": 157, "symmetry": "Ag", "relative_intensity": null, "raman_active": true, "kinetic_energy": "F 100%"}, {"frequency_cm-1": 164, "symmetry": "Bu (⊥ b)", "relative_intensity": 3, "raman_active": false, "kinetic_energy": "F 97%"}, {"frequency_cm-1": 171, "symmetry": "Au (∥ b)", "relative_intensity": 15, "raman_active": false, "kinetic_energy": "F 87%"}, {"frequency_cm-1": 185, "symmetry": "Au (∥ b)", "relative_intensity": 0, "raman_active": false, "kinetic_energy": "F 82%, Bi 18%"}, {"frequency_cm-1": 193, "symmetry": "Bu (⊥ b)", "relative_intensity": 2, "raman_active": false, "kinetic_energy": "F 90%"}, {"frequency_cm-1": 203, "symmetry": "Bu (⊥ b)", "relative_intensity": 19, "raman_active": false, "kinetic_energy": "F 86%"}, {"frequency_cm-1": 218, "symmetry": "Bg", "relative_intensity": null, "raman_active": true, "kinetic_energy": "F 100%"}, {"frequency_cm-1": 232, "symmetry": "Au (∥ b)", "relative_intensity": 0, "raman_active": false, "kinetic_energy": "F 76%, Bi 24%"}, {"frequency_cm-1": 246, "symmetry": "Ag", "relative_intensity": null, "raman_active": true, "kinetic_energy": "F 100%"}, {"frequency_cm-1": 256, "symmetry": "Bg", "relative_intensity": null, "raman_active": true, "kinetic_energy": "F 100%"}, {"frequency_cm-1": 296, "symmetry": "Ag", "relative_intensity": null, "raman_active": true, "kinetic_energy": "F 100%"}, {"frequency_cm-1": 310, "symmetry": "Au (∥ b)", "relative_intensity": 14, "raman_active": false, "kinetic_energy": "F 74%, Bi 26%"}, {"frequency_cm-1": 407, "symmetry": "Bu (⊥ b)", "relative_intensity": 100, "raman_active": false, "kinetic_energy": "F 96%", "motion": "stretches Bi–F"}, {"frequency_cm-1": 472, "symmetry": "Bg", "relative_intensity": null, "raman_active": true, "kinetic_energy": "F 100%", "motion": "stretches Bi–F"}, {"frequency_cm-1": 554, "symmetry": "Ag", "relative_intensity": null, "raman_active": true, "kinetic_energy": "F 100%", "motion": "stretches Bi–F"}, {"frequency_cm-1": 557, "symmetry": "Bg", "relative_intensity": null, "raman_active": true, "kinetic_energy": "F 100%", "motion": "stretches Bi–F"}, {"frequency_cm-1": 579, "symmetry": "Ag", "relative_intensity": null, "raman_active": true, "kinetic_energy": "F 100%", "motion": "stretches Bi–F"}, {"frequency_cm-1": 580, "symmetry": "Bg", "relative_intensity": null, "raman_active": true, "kinetic_energy": "F 100%", "motion": "stretches Bi–F"}, {"frequency_cm-1": 598, "symmetry": "Bu (⊥ b)", "relative_intensity": 17, "raman_active": false, "kinetic_energy": "F 87%", "motion": "stretches Bi–F"}, {"frequency_cm-1": 601, "symmetry": "Au (∥ b)", "relative_intensity": 26, "raman_active": false, "kinetic_energy": "F 86%", "motion": "stretches Bi–F"}, {"frequency_cm-1": 602, "symmetry": "Bu (⊥ b)", "relative_intensity": 36, "raman_active": false, "kinetic_energy": "F 86%", "motion": "stretches Bi–F"}, {"frequency_cm-1": 612, "symmetry": "Au (∥ b)", "relative_intensity": 8, "raman_active": false, "kinetic_energy": "F 85%", "motion": "stretches Bi–F"}]}, "structure": {"cell": {"a": 9.681, "b": 4.891, "c": 7.96, "beta": 115.15}, "sites": [["Bi", "4a", 0, 0, 0], ["F", "4e", 0, 0.1624, 0.25], ["F", "8f", 0.0952, 0.3296, 0.9542], ["F", "8f", 0.2025, 0.1582, 0.6457]], "relaxed_in": "r²SCAN+rVV10", "starting_structure": "a calculated one from the Materials Project"}, "ground_state": {"method": "r²SCAN+rVV10", "program": "dft", "energy_above_hull_meV_per_atom": 7, "magnetic_order": "none"}, "notes_on_the_results": {"notes": ["The Born charges, as means over directions and each element's atoms, are 4.16 for Bi and −0.83 for F. A line's dipole needn't follow from the mean Born charges, since their principal values run from 3.55 to 5.13 for Bi and from −2.52 to −0.55 for F.", "The remaining notes are on the crystal's structure and ground state.", "The crystal's relaxation moved far from the starting structure.", "The crystal lies 7 meV per atom above another structure of this formula, a measured one (COD 1537392) in space group I4/m."]}, "run_times": {"this_property": ["r²SCAN+rVV10 finite-difference Γ-point phonons with their ground state (12 atoms, 100 k-points): 1.8 min on 16 vCPUs (Intel Xeon).", "r²SCAN DFPT permittivity and Born charges with their ground state (12 atoms, 100 k-points, further k-points of its own for the field's response): 18 s on 16 vCPUs (AMD EPYC).", "Together these used 34 vCPU-minutes."]}}